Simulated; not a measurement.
{"formula": "MgB2O4", "space_group": "C2/c", "property": "Seebeck coefficient against doping and temperature", "of": {"carriers": "holes"}, "method": {"name": "Boltzmann equation at a constant relaxation time, on HSE06's bands with spin–orbit coupling, as our own script fitted them to its levels and r²SCAN's", "program": "The DFT code and BoltzTraP2 26.3.1", "known_error": "In our only tests with gaps over 1 eV in r²SCAN, on three oxides and TiCoSb, whose gaps reach 2.2 eV, it fell short of all 14 measured coefficients, typically by a third."}, "notes": ["BoltzTraP2 interpolated the bands from 276 k-points that symmetry leaves distinct, and misses further points near the edges by about 1 meV.", "Each mass is that of one parabolic band with as many holes and the same conductivity or Seebeck coefficient.", "The values without an axis are for grains of all orientations side by side. In so low a symmetry the axes are the conductivity's principal ones, which are found anew at each doping and temperature.", "While one sign of carrier conducts, the coefficient depends on how the relaxation time changes with energy, and not on its length. The second set of values has scattering in proportion to the density of states, which in doped crystals missed measurements by more, nearly always falling short, and sometimes had the wrong sign.", "Doping only moves the Fermi level in the static crystal's bands, which is crude at 10²¹ per cm³. Phonon drag and polarons are left out, and whether the crystal can be so doped or so heated isn't calculated.", "The remaining notes are on the crystal's structure and ground state.", "The gap in r²SCAN is typically 20 to 30% too narrow, by our tests."], "caution": "Some of these results are doubtful; see the notes after them.", "structure": {"cell": {"a": 9.274, "b": 5.597, "c": 4.439, "beta": 108.08}, "sites": [["Mg", "4e", 0, 0.1691, 0.25], ["B", "8f", 0.188, 0.392, 0.879], ["O", "8f", 0.1394, 0.4131, 0.538], ["O", "8f", 0.143, 0.151, 0.9774]], "relaxed_in": "r²SCAN", "starting_structure": "a calculated one from the Open Quantum Materials Database"}, "values": {"net_doping_per_cm3": [1e+18, 1e+19, 1e+20, 1e+21], "seebeck_coefficient_microvolt_per_K": {"300 K": [777, 579, 381, 187], "600 K": [835, 636, 438, 239], "900 K": [865, 666, 468, 269]}, "seebeck_coefficient_with_scattering_by_density_of_states_microvolt_per_K": {"300 K": [739, 540, 343, 156], "600 K": [816, 618, 420, 225], "900 K": [858, 660, 462, 265]}, "seebeck_coefficient_by_axis_microvolt_per_K": {"best conducting": {"300 K": [772, 573, 375, 181], "600 K": [825, 626, 428, 229], "900 K": [859, 661, 463, 264]}, "second": {"300 K": [789, 590, 393, 200], "600 K": [846, 648, 450, 251], "900 K": [865, 667, 468, 268]}, "third": {"300 K": [778, 580, 381, 188], "600 K": [866, 668, 470, 275], "900 K": [912, 714, 516, 319]}}, "conductivity_over_relaxation_time_1e18_per_ohm_m_s": {"300 K": [0.0078, 0.078, 0.78, 7.5], "600 K": [0.0063, 0.063, 0.63, 6.1], "900 K": [0.0053, 0.053, 0.53, 5.1]}, "conductivity_over_relaxation_time_by_axis_1e18_per_ohm_m_s": {"best conducting": {"300 K": [0.015, 0.15, 1.5, 14], "600 K": [0.011, 0.11, 1.1, 11], "900 K": [0.0091, 0.091, 0.9, 8.7]}, "second": {"300 K": [0.0074, 0.074, 0.74, 7.4], "600 K": [0.0067, 0.067, 0.67, 6.6], "900 K": [0.0058, 0.058, 0.58, 5.7]}, "third": {"300 K": [0.0011, 0.011, 0.11, 1.0], "600 K": [0.00099, 0.0099, 0.099, 0.98], "900 K": [0.001, 0.01, 0.1, 1.0]}}, "fermi_level_below_the_valence_band_top_eV": {"300 K": [-0.17, -0.12, -0.05, 0.01], "600 K": [-0.4, -0.28, -0.16, -0.03], "900 K": [-0.64, -0.46, -0.28, -0.1]}, "conductivity_mass_in_electron_masses": {"300 K": [3.6, 3.6, 3.6, 3.8], "600 K": [4.5, 4.5, 4.5, 4.6], "900 K": [5.3, 5.3, 5.3, 5.5]}, "seebeck_mass_in_electron_masses": {"300 K": [9.0, 9.0, 9.0, 8.6], "600 K": [7.0, 7.0, 7.0, 6.7], "900 K": [5.9, 5.9, 5.9, 5.7]}, "highest_power_factor_over_relaxation_time_1e10_W_per_m_K2_s": {"300 K": 26, "600 K": 35, "900 K": 37}, "doping_at_that_power_factor_per_cm3": {"300 K": 1e+21, "600 K": 1e+21, "900 K": 1e+21}, "seebeck_coefficient_at_that_power_factor_microvolt_per_K": {"300 K": 187, "600 K": 239, "900 K": 269}, "gap_of_these_bands_eV": 8.75}, "ground_state": {"method": "r²SCAN", "program": "dft", "energy_above_hull_meV_per_atom": 34, "magnetic_order": "none"}, "notes_on_the_results": {"notes": ["The bands are r²SCAN's, corrected by a fit to HSE06's own levels at 56 k-points. Near the edges the fit misses a point that is left out of it by about 4 meV, on average.", "The bands have a gap of 8.75 eV, against a gap of 7.64 eV in r²SCAN with spin–orbit coupling.", "Within 0.3 eV of their top, the valence bands have maxima at the zone-boundary point k = (0.5, 0.5, −0.5) (2 valleys) and at a point near k = (0.05, 0.33, −0.26) (4 valleys, 0.20 eV lower). Here k is in the reciprocal axes of the conventional cell. Valleys with a barrier of under 15 meV between them count as one.", "The highest power factor is sought among the dopings of 10¹⁷ to 10²¹ per cm³ that give the coefficient the carriers' own sign, and leave the Fermi level within 0.5 eV of the gap. At 300, 600 and 900 K it is still rising at one of those limits."]}, "run_times": {"this_property": ["r²SCAN+SOC single point with band energies, 5 runs (14 atoms, 80 k-points): from 7 s (bands at 12 k-points) to 24 s (bands at 121 k-points) on 16 vCPUs (Intel Xeon), summing to 65 s.", "Gaussian-process model of a hybrid's correction to the bands, 3 runs: 1 to 2 s each on 4 vCPUs (AMD EPYC), summing to 5 s.", "HSE06+SOC single point with band energies, 2 runs (14 atoms, 48 k-points, light settings): 48 s (bands at 22 k-points) and 72 s (bands at 17 k-points) on 16 vCPUs (Intel Xeon).", "BoltzTraP2, band interpolation and Boltzmann transport (14 atoms, 8 bands, 276 irreducible k-points): 10 s on 4 vCPUs (AMD EPYC).", "BoltzTraP2, band interpolation and search for valleys (14 atoms, 8 bands, 276 irreducible k-points): 6 s on 4 vCPUs (AMD EPYC).", "Together these used 51 vCPU-minutes."]}}